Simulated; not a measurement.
{"step": "Ta(CO)* → Ta* + CO*", "face": "TaSi₂(10-12)", "about": "Part of a network of reactions for the thermal atomic layer deposition of TaSi2 on itself. The slab was cut from the crystal at rev-vdW-DF2's lattice (a = 4.800, c = 6.586 Å), and is 7.6 Å thick, with its lowest 52% of atoms held and Si outermost. In rev-vdW-DF2 it had the lowest surface energy of 24 endings of 6 low-index faces that aren't polar, each in its smallest cell, at chemical potentials midway between those of the film's equilibria with its two neighbouring solids. In rev-vdW-DF2's tests of this slab with Cl, CO and an adatom, a finer k-mesh than the energies' moved an energy of adsorption by up to 0.009 eV (0.6%), a wider cell (where the site was the same) by 0.01 eV (0.7%), and more held layers by 0.06 eV (3.8%), where the percentages are of those energies' mean size.", "method": "Plane-wave PAW DFT in our DFT code. rev-vdW-DF2 made the structures and vibrations, from starts that learned potentials proposed, and r²SCAN+rVV10, optB88-vdW and RPBE are single points on those structures. optB88-vdW is close kin to rev-vdW-DF2, so their agreement shows little, and RPBE has no dispersion, so it binds large fragments too weakly. A star marks what is adsorbed. Each fragment is alone in its cell on a clean face, where a film that grows is crowded and rough. Energies are electronic, with no zero-point energy unless they say so. The slab is Ta27Si60, with its lowest 45 atoms held, in a cell of 1.53 nm² by 22.5 Å, with a dipole correction. Its k-mesh is 2×2 shifted for structures and 3×3 shifted for energies, which are extrapolated from a Gaussian smearing of 0.2 eV. Each energy had a search for lower electronic states. rev-vdW-DF2's also tested for a magnet, and the other methods have spin only where it found one. Wavenumbers are with the slab held still, so by the reduced mass the stretch of a bond to one of its atoms is too low, by up to about half where that atom is much the lighter. Reactants and products are each at their lowest found, and apart, from runs that aren't among those timed here. Atoms count as bonded within 1.22 times the sum of their covalent radii plus 0.1 Å, and hollows of different stacking aren't told apart.", "search": "The learned potential PET-MAD began 18 scans and 40 guesses with the bonds half made, and refined the lowest, which it also tried at 24 other places. Another learned potential climbed from 32 copies of the lowest tops. DFT tried 2 of the lowest paths, and a lower one may exist. Moves between sites and conformers are taken to be faster than the step. One calculator jumped between all these structures, which is the likely cause of any warning on its trajectory's energy.", "known_errors": ["Against 15 barriers of small molecules on Ru, Rh, Ir and NiAl, derived from measurements (three are those of functionals that match molecular beams, one of them RPBE), the mean absolute error was 0.41 eV (46% of the mean size) in rev-vdW-DF2, 0.50 (55%) in r²SCAN+rVV10, 0.35 (39%) in optB88-vdW and 0.16 (18%) in RPBE. On average rev-vdW-DF2 put the 7 from the gas 0.56 eV (77%) too low, the 5 splittings on the surface 0.29 eV (31%) too low and the 3 recombinations 0.28 eV (22%) too high. In rev-vdW-DF2, 29 differences between them of over 0.2 eV (0.87 on average) were 58% off, and 86% had the right sign. So rev-vdW-DF2 missed our pass mark (0.2 eV and 25%, with differences under 50% off and 85% right in sign). RPBE met it. Trends between faces are barely tested. No measured case had a halogen, a precursor or a large ligand, or was on Mo or a silicide.", "In all 26 whole reactions that were checked against tabulated enthalpies (of metal halides, carbonyls and RuO₄), all four methods put the way from the gaseous precursor to the film too far uphill, by a mean 1.6 to 1.9 eV a molecule (47% to 57% of the mean size). Their spread doesn't show this error, and how it's shared among the steps is unknown.", "A random 162 steps were searched again on PET-MAD alone, about three times as hard and from another seed. In rev-vdW-DF2 its top was over 0.1 eV lower (about 14% of a typical barrier) in 24, and that much higher in 11. Only 10 of the lower ones were converged saddles that lead to the products, and those were at most 0.5 eV lower.", "As a test of the program alone, VASP made r²SCAN+rVV10 single points on the same structures for 1099 steps of smaller fragments without spin. Its barriers differed from our DFT code's by a mean 0.004 eV (0.6% of their mean size), and by at most 0.03."], "outcome": "The top is a saddle that was converged on DFT's forces, with a negative curvature along its mode. DFT relaxations from its two sides gave the structures before and after it. Those could stop at 0.05 eV/Å, so either may be a shelf and no true minimum.", "top_above_the_reactants_eV": {"rev-vdW-DF2": 1.26, "r²SCAN+rVV10": 1.42, "optB88-vdW": 1.27, "RPBE": 0.97, "range": "0.45 eV, 37% of their mean size (0.16 eV without RPBE)"}, "reaction_energy_eV": {"rev-vdW-DF2": 0.96, "r²SCAN+rVV10": 1.05, "optB88-vdW": 0.97, "RPBE": 0.62, "range": "0.43 eV, 48% of their mean size (0.09 eV without RPBE)", "signs": "agree"}, "rates": {"about": "By transition-state theory, at kT/h over the highest in free energy of the top and the two sides, with no tunnelling, diffusion or count of equivalent paths. Where two fragments meet, a constant is per site, and is to be multiplied by both coverages. The adsorbate's atoms vibrate harmonically on a rigid slab, with imaginary modes and those under 50 cm⁻¹ raised to that, which understates the entropy of what is loosely bound.", "°C": [200, 300, 400], "forward": {"rev-vdW-DF2_zero_point_change_to_the_top_eV": 0.0, "rev-vdW-DF2_prefactor_over_the_top_at_300_°C_per_s": "3.7e+13", "log10_rate_constant_per_s": {"rev-vdW-DF2": [0.0, 2.5, 4.1], "r²SCAN+rVV10": [-1.6, 1.1, 3.0], "optB88-vdW": [0.0, 2.4, 4.1], "RPBE": [3.2, 5.0, 6.3], "range": [4.8, 3.9, 3.3], "range_without_RPBE": [1.6, 1.4, 1.1]}}, "backward": {"rev-vdW-DF2_zero_point_change_to_the_top_eV": -0.01, "rev-vdW-DF2_prefactor_over_the_top_at_300_°C_per_s": "2.1e+12", "log10_rate_constant_per_s": {"rev-vdW-DF2": [9.2, 9.8, 10.1], "r²SCAN+rVV10": [8.5, 9.2, 9.6], "optB88-vdW": [9.3, 9.8, 10.2], "RPBE": [8.7, 9.4, 9.8], "range": [0.8, 0.6, 0.6], "range_without_RPBE": [0.8, 0.6, 0.6]}}}, "in_rev-vdW-DF2": {"apart": {"Ta(CO)*": "Ta to 3 Si and 3 Ta; C to 1 Si and 2 Ta", "Ta*": "Ta to 5 Si and 2 Ta", "CO*": "C to 1 Ta"}, "along_the_path": {"before": {"eV_against_the_top_on_the_structures_mesh": -0.52, "parting_Ta1–C2_Å": 2.14, "bonded": "Ta to 5 Si and 2 Ta; C to 1 Si and 1 Ta"}, "top": {"eV_against_the_top_on_the_structures_mesh": 0.0, "parting_Ta1–C2_Å": 2.84, "bonded": "Ta to 5 Si and 2 Ta; C to 1 Ta"}, "after": {"eV_against_the_top_on_the_structures_mesh": -0.06, "parting_Ta1–C2_Å": 3.44, "bonded": "Ta to 5 Si and 2 Ta; C to 1 Ta"}}, "at_the_top": {"bonds_to_the_slab_Å": {"Ta1–Si(s)": [2.45, 2.56, 2.64, 2.65, 2.67], "Ta1–Ta(s)": [3.05, 3.1], "C2–Ta(s)": [2.09]}, "own_bonds_Å": {"C2–O3": 1.17}, "bader_charge_e": 0.15, "bader_charges_e": {"Ta1": 0.68, "C2": 0.6, "O3": -1.13}, "work_function_eV": {"clean": 4.94, "with_it": 4.71}, "d_band_centre_of_the_bonded_atoms_when_clean_eV": 0.62, "largest_move_of_a_slab_atom_Å": 0.35, "wavenumbers_cm-1": "78i 57 82 127 155 366 373 414 1836", "structure_Å": "Ta1 0.00 0.00 0.78; C2 0.56 2.70 1.44; O3 0.52 2.58 2.61; Si(s) -0.15 0.13 -1.67; Ta(s) 0.61 2.69 -0.65; Ta(s) -2.54 -0.79 -0.72; Si(s) 1.67 -1.46 -0.67; Si(s) 2.39 0.84 0.03; Si(s) -0.68 -2.47 0.03; Si(s) -1.86 1.63 0.12"}}, "doubts": ["Some of these results are doubtful; see the notes after them."], "notes_on_the_results": {"doubts": ["Ta(CO)* moves an atom of the slab by 1.29 Å, so it doesn't simply lie on the face as that was cut."]}, "run_times": ["a search for a fragment's poses with the learned potential PET-MAD (90 atoms): 595 s on 16 vCPUs (Intel Xeon).", "a search for a step's saddles with the learned potential PET-MAD (90 atoms): 1,880 s on 16 vCPUs (AMD EPYC).", "rev-vdW-DF2 search for a saddle and its ends in our DFT code, with the learned potential PET-MAD choosing the steps (90 atoms): 2,568 s on 16 vCPUs (Intel Xeon).", "rev-vdW-DF2 relaxation of a slab in our DFT code (87 atoms): 36 s on 16 vCPUs (AMD EPYC).", "rev-vdW-DF2 single point on a slab in our DFT code, with a search for lower electronic states, 3 runs (87 to 90 atoms): 24 to 660 s each on 16 vCPUs (AMD EPYC, Intel Xeon).", "r²SCAN+rVV10 single point on a slab in our DFT code, with a search for lower electronic states, 2 runs (87 to 90 atoms): 109 to 246 s each on 16 vCPUs (AMD EPYC).", "optB88-vdW single point on a slab in our DFT code, with a search for lower electronic states, 2 runs (87 to 90 atoms): 45 to 60 s each on 16 vCPUs (AMD EPYC).", "RPBE single point on a slab in our DFT code, with a search for lower electronic states, 2 runs (87 to 90 atoms): 39 to 51 s each on 16 vCPUs (AMD EPYC).", "searches for saddles and their ends with a learned potential, and not DFT (90 atoms): 22 s on one shared H100.", "rev-vdW-DF2 force constants of an adsorbate by finite differences in our DFT code (90 atoms): 734 s on 16 vCPUs (Intel Xeon)."]}